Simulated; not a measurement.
{"formula": "Ni3Si", "space_group": "Pm-3m", "property": "relaxed structure and ground state", "method": {"name": "BLYP", "program": "dft", "in_general": "The crystal is relaxed with density functional theory in a plane-wave PAW code, using BLYP, a GGA functional, with spin. DFT starts from a learned potential's guess (PET-MAD or PET-OMat) where that lies near the starting structure, and from the starting structure too where the guess goes far. A few collinear magnetic orders are tried wherever a moment survives, and the relaxation keeps the starting symmetry unless such an order lowers it. All this is at 0 K, for perfectly ordered crystals, without zero-point energy, spin–orbit coupling, a Hubbard U or long-range dispersion forces."}, "values": {"volume_Å3_per_atom": 11.31, "density_g_per_cm3": 7.49, "formation_energy_eV_per_atom": -0.279, "band_gap_eV": 0.0, "magnetic_order": "none"}, "structure": {"cell": {"a": 3.563}, "sites": [["Ni", "3c", 0, 0.5, 0.5], ["Si", "1a", 0, 0, 0]], "relaxed_in": "BLYP", "starting_structure": "a calculated one from the Materials Project", "before_relaxation": {"space_group": "Pm-3m", "cell": {"a": 3.464}, "sites": [["Ni", "3c", 0, 0.5, 0.5], ["Si", "1a", 0, 0, 0]]}}, "notes_on_the_results": {"notes": ["Relaxed Ni₃Si: space group Pm-3m, 4 atoms in the primitive cell, 11.31 Å³ per atom, 7.49 g/cm³", "Neighbours: Ni has 8 Ni at 2.52 Å and 4 Si at 2.52 Å [cuboctahedron]. Si has 12 Ni at 2.52 Å [cuboctahedron]. The shortest Si–Si distance is 3.56 Å.", "Formation energy: −0.279 eV per atom, from ferromagnetic fcc Ni (space group Fm-3m) and Si (space group Fd-3m).", "Magnetism: no moments. No lower state came from starting with parallel spins.", "Band gap (BLYP): none, so it is a metal. The density of states at the Fermi level, averaged over about 0.1 eV, is 0.51 per eV per atom."]}, "run_times": {"this_calculation": ["BLYP single point, 4 runs (4 atoms): from 1 s (686 k-points, light settings) to 5 s (686 k-points, spin-polarised, light settings) on 4 vCPUs (Intel Xeon), summing to 11 s.", "BLYP relaxation, 2 runs (4 atoms): 6 s (864 k-points, 6 steps) and 19 s (4,394 k-points, 4 steps) on 4 vCPUs.", "BLYP single point with band energies (4 atoms, 11×11×11 k-mesh, bands at 176 k-points): 3 s on 4 vCPUs (AMD EPYC).", "Together these used 2.6 vCPU-minutes."]}}